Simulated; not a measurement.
{"formula": "CaCo3V4O12", "space_group": "P1", "property": "infrared spectrum", "method": {"name": "r²SCAN+U (U = 2.3 eV on Co and 1 eV on V), from the harmonic vibrations at Γ and the Born charges, with those charges from Berry phases, and with the electronic permittivity in HSE06", "program": "dft", "known_error": "In our tests of r²SCAN on 200 measured infrared and Raman lines of 41 crystals, half of the frequencies were within 1.6% and nine in ten within 7%, soft ones worst, but no intensity was compared with a measurement; none of those tests was on a magnet."}, "notes": ["In our tests HSE06's electronic permittivity was 5% below the measured one in MnO, and 7 to 25% below PBEsol+U's in four oxides.", "By symmetry, the optical modes are 57A, seen in both Raman and infrared spectra.", "Only a few kinds of bond are examined in naming a mode's motion, so it may also stretch others.", "The lines are at their harmonic, transverse frequencies. Stability away from Γ wasn't calculated. Intensities are areas, averaged over directions and for a mole of the formula as it's written. A relative one has the largest as 100. Only the main shares of the kinetic energy are given.", "The remaining notes are on the crystal's structure and ground state.", "In our tests on oxides, the gap in r²SCAN with a U missed measured ones by 0.5 eV on average, and was about as often too wide as too narrow.", "r²SCAN+U can choose the wrong magnetic order, or give one to a crystal that really has none.", "With a U, an order of the d orbitals can distort a crystal far more than it really does."], "caution": "Some of these results are doubtful; see the notes after them.", "structure": {"cell": {"a": 6.353, "b": 6.369, "c": 6.372, "alpha": 109.49, "beta": 109.49, "gamma": 109.25}, "sites": [["Ca", "1a", 0, 0, 0], ["Co", "1a", 0.4522, 0.5022, 0.9561], ["Co", "1a", 0.4961, 0.9592, 0.4531], ["Co", "1a", 0.9979, 0.4905, 0.4939], ["V", "1a", 0.4949, 0.0033, 0.9861], ["V", "1a", 0.5013, 0.4999, 0.491], ["V", "1a", 0.9801, 0.4861, 0.9834], ["V", "1a", 0.9968, 0.9899, 0.4912], ["O", "1a", 0.1049, 0.8163, 0.3046], ["O", "1a", 0.1885, 0.6851, 0.8757], ["O", "1a", 0.2047, 0.3054, 0.4995], ["O", "1a", 0.295, 0.4993, 0.1893], ["O", "1a", 0.297, 0.1155, 0.8239], ["O", "1a", 0.4763, 0.1795, 0.2919], ["O", "1a", 0.5165, 0.8148, 0.6978], ["O", "1a", 0.6909, 0.8859, 0.1879], ["O", "1a", 0.7114, 0.5189, 0.8253], ["O", "1a", 0.8069, 0.6908, 0.5175], ["O", "1a", 0.8219, 0.2909, 0.1147], ["O", "1a", 0.8874, 0.1764, 0.6919]], "relaxed_in": "r²SCAN+U (U = 2.3 eV on Co and 1 eV on V)", "starting_structure": "a measured one from the Crystallography Open Database"}, "values": {"infrared_active_lines": 57, "strongest_line_cm-1": 262, "its_intensity_km_per_mol": 3490, "total_intensity_km_per_mol": 33664, "highest_polar_longitudinal_frequency_cm-1": 829, "lines": [{"frequency_cm-1": 27, "symmetry": "A", "relative_intensity": 10, "raman_active": true, "kinetic_energy": "Co 83%"}, {"frequency_cm-1": 82, "symmetry": "A", "relative_intensity": 11, "raman_active": true, "kinetic_energy": "Co 82%"}, {"frequency_cm-1": 87, "symmetry": "A", "relative_intensity": 9, "raman_active": true, "kinetic_energy": "Co 82%"}, {"frequency_cm-1": 138, "symmetry": "A", "relative_intensity": 17, "raman_active": true, "kinetic_energy": "Ca 44%, V 36%"}, {"frequency_cm-1": 145, "symmetry": "A", "relative_intensity": 6, "raman_active": true, "kinetic_energy": "Ca 55%, V 25%"}, {"frequency_cm-1": 148, "symmetry": "A", "relative_intensity": 11, "raman_active": true, "kinetic_energy": "Ca 57%, V 21%"}, {"frequency_cm-1": 153, "symmetry": "A", "relative_intensity": 0, "raman_active": true, "kinetic_energy": "V 41%, Ca 34%, Co 17%"}, {"frequency_cm-1": 160, "symmetry": "A", "relative_intensity": 2, "raman_active": true, "kinetic_energy": "V 46%, Co 30%, Ca 15%"}, {"frequency_cm-1": 165, "symmetry": "A", "relative_intensity": 7, "raman_active": true, "kinetic_energy": "Co 65%, V 17%"}, {"frequency_cm-1": 173, "symmetry": "A", "relative_intensity": 9, "raman_active": true, "kinetic_energy": "Co 59%, V 30%"}, {"frequency_cm-1": 180, "symmetry": "A", "relative_intensity": 2, "raman_active": true, "kinetic_energy": "V 45%, Co 44%"}, {"frequency_cm-1": 195, "symmetry": "A", "relative_intensity": 32, "raman_active": true, "kinetic_energy": "V 70%, O 18%"}, {"frequency_cm-1": 207, "symmetry": "A", "relative_intensity": 4, "raman_active": true, "kinetic_energy": "Co 30%, O 28%, V 27%"}, {"frequency_cm-1": 209, "symmetry": "A", "relative_intensity": 8, "raman_active": true, "kinetic_energy": "O 34%, Co 32%, V 25%"}, {"frequency_cm-1": 221, "symmetry": "A", "relative_intensity": 3, "raman_active": true, "kinetic_energy": "Co 37%, O 28%, V 26%"}, {"frequency_cm-1": 227, "symmetry": "A", "relative_intensity": 70, "raman_active": true, "kinetic_energy": "O 79%"}, {"frequency_cm-1": 240, "symmetry": "A", "relative_intensity": 3, "raman_active": true, "kinetic_energy": "O 95%"}, {"frequency_cm-1": 246, "symmetry": "A", "relative_intensity": 15, "raman_active": true, "kinetic_energy": "O 85%"}, {"frequency_cm-1": 251, "symmetry": "A", "relative_intensity": 67, "raman_active": true, "kinetic_energy": "O 55%, V 31%"}, {"frequency_cm-1": 258, "symmetry": "A", "relative_intensity": 46, "raman_active": true, "kinetic_energy": "O 76%, V 21%"}, {"frequency_cm-1": 262, "symmetry": "A", "relative_intensity": 100, "raman_active": true, "kinetic_energy": "V 45%, O 44%", "motion": "stretches V–O"}, {"frequency_cm-1": 270, "symmetry": "A", "relative_intensity": 13, "raman_active": true, "kinetic_energy": "O 88%"}, {"frequency_cm-1": 278, "symmetry": "A", "relative_intensity": 67, "raman_active": true, "kinetic_energy": "O 74%, V 19%"}, {"frequency_cm-1": 291, "symmetry": "A", "relative_intensity": 5, "raman_active": true, "kinetic_energy": "O 76%"}, {"frequency_cm-1": 296, "symmetry": "A", "relative_intensity": 17, "raman_active": true, "kinetic_energy": "O 76%, V 18%"}, {"frequency_cm-1": 304, "symmetry": "A", "relative_intensity": 6, "raman_active": true, "kinetic_energy": "O 75%, V 19%"}, {"frequency_cm-1": 336, "symmetry": "A", "relative_intensity": 8, "raman_active": true, "kinetic_energy": "O 83%"}, {"frequency_cm-1": 358, "symmetry": "A", "relative_intensity": 15, "raman_active": true, "kinetic_energy": "O 49%, V 32%, Co 17%"}, {"frequency_cm-1": 367, "symmetry": "A", "relative_intensity": 19, "raman_active": true, "kinetic_energy": "O 77%"}, {"frequency_cm-1": 372, "symmetry": "A", "relative_intensity": 31, "raman_active": true, "kinetic_energy": "O 59%, V 22%, Co 18%"}, {"frequency_cm-1": 391, "symmetry": "A", "relative_intensity": 26, "raman_active": true, "kinetic_energy": "O 62%, V 23%"}, {"frequency_cm-1": 394, "symmetry": "A", "relative_intensity": 8, "raman_active": true, "kinetic_energy": "O 58%, V 33%"}, {"frequency_cm-1": 404, "symmetry": "A", "relative_intensity": 17, "raman_active": true, "kinetic_energy": "O 59%, V 31%"}, {"frequency_cm-1": 411, "symmetry": "A", "relative_intensity": 32, "raman_active": true, "kinetic_energy": "O 70%, V 20%"}, {"frequency_cm-1": 419, "symmetry": "A", "relative_intensity": 16, "raman_active": true, "kinetic_energy": "O 54%, V 36%"}, {"frequency_cm-1": 429, "symmetry": "A", "relative_intensity": 20, "raman_active": true, "kinetic_energy": "O 80%"}, {"frequency_cm-1": 437, "symmetry": "A", "relative_intensity": 8, "raman_active": true, "kinetic_energy": "O 75%, V 22%", "motion": "stretches V–O"}, {"frequency_cm-1": 446, "symmetry": "A", "relative_intensity": 4, "raman_active": true, "kinetic_energy": "O 73%, V 24%", "motion": "stretches V–O"}, {"frequency_cm-1": 461, "symmetry": "A", "relative_intensity": 2, "raman_active": true, "kinetic_energy": "O 83%", "motion": "stretches V–O"}, {"frequency_cm-1": 464, "symmetry": "A", "relative_intensity": 6, "raman_active": true, "kinetic_energy": "O 85%", "motion": "stretches V–O"}, {"frequency_cm-1": 480, "symmetry": "A", "relative_intensity": 0, "raman_active": true, "kinetic_energy": "O 94%"}, {"frequency_cm-1": 484, "symmetry": "A", "relative_intensity": 9, "raman_active": true, "kinetic_energy": "O 95%", "motion": "stretches V–O"}, {"frequency_cm-1": 490, "symmetry": "A", "relative_intensity": 15, "raman_active": true, "kinetic_energy": "O 68%, V 29%"}, {"frequency_cm-1": 496, "symmetry": "A", "relative_intensity": 9, "raman_active": true, "kinetic_energy": "O 59%, V 36%", "motion": "stretches V–O"}, {"frequency_cm-1": 504, "symmetry": "A", "relative_intensity": 11, "raman_active": true, "kinetic_energy": "O 76%, V 22%", "motion": "stretches V–O"}, {"frequency_cm-1": 507, "symmetry": "A", "relative_intensity": 10, "raman_active": true, "kinetic_energy": "O 90%", "motion": "stretches V–O"}, {"frequency_cm-1": 530, "symmetry": "A", "relative_intensity": 21, "raman_active": true, "kinetic_energy": "O 91%", "motion": "stretches V–O"}, {"frequency_cm-1": 534, "symmetry": "A", "relative_intensity": 16, "raman_active": true, "kinetic_energy": "O 88%", "motion": "stretches V–O"}, {"frequency_cm-1": 552, "symmetry": "A", "relative_intensity": 21, "raman_active": true, "kinetic_energy": "O 91%", "motion": "stretches V–O"}, {"frequency_cm-1": 557, "symmetry": "A", "relative_intensity": 13, "raman_active": true, "kinetic_energy": "O 95%"}, {"frequency_cm-1": 564, "symmetry": "A", "relative_intensity": 1, "raman_active": true, "kinetic_energy": "O 95%", "motion": "stretches V–O"}, {"frequency_cm-1": 574, "symmetry": "A", "relative_intensity": 25, "raman_active": true, "kinetic_energy": "O 94%", "motion": "stretches V–O"}, {"frequency_cm-1": 586, "symmetry": "A", "relative_intensity": 26, "raman_active": true, "kinetic_energy": "O 89%", "motion": "stretches V–O"}, {"frequency_cm-1": 606, "symmetry": "A", "relative_intensity": 19, "raman_active": true, "kinetic_energy": "O 87%", "motion": "stretches V–O"}, {"frequency_cm-1": 702, "symmetry": "A", "relative_intensity": 3, "raman_active": true, "kinetic_energy": "O 100%", "motion": "stretches V–O"}, {"frequency_cm-1": 723, "symmetry": "A", "relative_intensity": 1, "raman_active": true, "kinetic_energy": "O 98%", "motion": "stretches V–O"}, {"frequency_cm-1": 732, "symmetry": "A", "relative_intensity": 15, "raman_active": true, "kinetic_energy": "O 98%", "motion": "stretches V–O"}]}, "ground_state": {"method": "r²SCAN+U", "program": "dft", "energy_above_hull_meV_per_atom": 57, "magnetic_order": "antiferromagnetic", "kind_of_order_is_decided_in_this_method": false}, "notes_on_the_results": {"notes": ["The Born charges, as means over directions and each element's atoms, are 2.53 for Ca, 2.32 for Co, 6.23 for V and −2.87 for O. A line's dipole needn't follow from the mean Born charges, since their principal values run from 1.67 to 2.84 for Co, from 4.81 to 7.83 for V and from −5.62 to −1.53 for O.", "The polar mode at 27 cm⁻¹ is so soft that it would need more k-points than we allow.", "The remaining notes are on the crystal's structure and ground state.", "The crystal's relaxation began in space group Im-3 with 20 atoms in the primitive cell, and didn't keep that symmetry.", "The magnetic order is undecided, since the lowest states are too close to rank with confidence.", "The pattern of the opposed spins is in doubt, since the order that was lowest in rougher runs seems to lack a change of structure by which the ground state gained. The gap depends on the order: in r²SCAN+U and on the same k-points, another state, with a net moment of 7.0 μB per formula unit, has a gap that is 0.25 eV narrower."]}, "run_times": {"this_property": ["r²SCAN+U finite-difference Γ-point phonons with their ground state (40 atoms, 60 k-points, spin-polarised): 6.0 h on 16 vCPUs (AMD EPYC).", "r²SCAN+U single point with Berry-phase polarisation, 121 runs (40 atoms, 144 k-points, spin-polarised): 3.6 to 10 min each on 16 vCPUs, summing to 10 h.", "HSE06 single point (40 atoms, 24 k-points, spin-polarised): 3.8 h on 16 vCPUs (AMD EPYC).", "HSE06 DFPT permittivity and Born charges with their ground state (40 atoms, 24 k-points, further k-points of its own for the field's response, spin-polarised): 30 min on 32 vCPUs (AMD EPYC).", "Together these used 334 vCPU-hours."]}}